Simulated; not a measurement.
{"material": "monolayer PtS₂ on Tl(0001)", "family": "contacts to monolayer semiconductors", "design": {"channel": "PtS2", "contact": "Tl", "face": null}, "system": "monolayer PtS₂ on Tl(0001)", "channel": "PtS₂", "contact": "Tl", "contact_structure": "hcp", "contact_face": "(0001)", "method": "One unstrained sheet on a slab of the contact, relaxed in r²SCAN+rVV10 by our DFT code, with 0.1 eV of Gaussian smearing, from a structure that the learned potential PET-MAD had chosen and relaxed. The Fermi level and the electrostatic potential are from r²SCAN+rVV10 single points in our DFT code. The work of separation is from r²SCAN+rVV10 single points on the whole and its two parts, in our DFT code. The free sheet's HSE06 band edges, from our DFT code, with corrections for spin–orbit coupling and the k-mesh from r²SCAN+rVV10 in VASP 6.6.1 (our patched build), are placed by the electrostatic potential at the sheet's innermost atoms. The values are the cells' weighted mean. The sheet can shift the work function even of this contact's underside, so that is taken from a single point on each bare slab, with the contact's atoms left in place, in r²SCAN+rVV10 in our DFT code. The change in the vacuum level is counted from that bare underside too, so it includes any change that the sheet makes by moving the contact's top atoms.", "check_against_measurements": {"summary": "Against published spectra of 18 monolayers on clean conductors (such as those of Bruix et al.), hole barriers were 0.20 eV off (root mean square, and 0.64 at worst), and the change from one channel to another 0.13 eV off, while three monolayer transistors' electron barriers (Xing et al. and Liu et al.) were 0.16 to 0.63 eV under the calculated ones. The change from one contact to another is much less sure: in those spectra it was 0.23 eV off, no better than predicting no change (0.20), and in devices, mostly of thicker flakes that were calculated as one sheet, it was 0.34 eV off against 0.42, a gain that rests on one laboratory's series, with only 5 of 14 large calculated changes measured at half their size or more. One more measured contact gave no result, as its relaxation didn't settle. A later comparison, with one spectrum each of MoSSe, WSSe, PtTe₂, phosphorene, arsenene and PbI₂ (such as that of Sakano et al.), was worse: their hole barriers were 0.38 eV off (0.73 for phosphorene), and a change of channel 0.41 eV, against 0.73 for predicting none. Beyond those, only the dichalcogenides of Mo and W, PtSe₂, InSe and GaSe were compared. The other properties, the metallic compounds and most of the other contacts weren't.", "properties": {"electron barrier": {"bar": "missed, with an error of 0.23 eV in a change of contact in spectra, against 0.20 for predicting no change, though it met the bar in devices and, over all the spectra, for a change of channel", "least_change_taken_as_resolved": "0.45 eV"}, "hole barrier": {"bar": "missed, with an error of 0.23 eV in a change of contact in spectra, against 0.20 for predicting no change, though it met the bar in devices and, over all the spectra, for a change of channel", "least_change_taken_as_resolved": "0.45 eV"}}, "failed": {"a barrier's change between two contacts, against spectra": "an error in a change of 0.23 eV, against a bar of 0.40 and 0.20 for predicting no change, though it beat that against devices"}}, "limits": "This is an ideal, clean and static contact to an undoped sheet, unlike a metal that is evaporated straight onto one. The free sheet's edges are moved rigidly, which leaves out the contact's screening of the gap and the mixing of their states. Barriers read from transistors can be far lower. Only pure Fe, Co and Ni have spin, and no charge density wave is looked for, though a contact's free top layer can relax into one. A thin slab's work function and the change in its vacuum level swing with its thickness, and the sheet can settle differently on each slab. Here the two slabs' changes are 0.15 eV apart (4.1% of the work function).", "definitions": "The electron barrier is the sheet's conduction edge less the Fermi level, and the hole barrier the Fermi level less its valence edge. The spacing is between the two facing planes of atoms. The work of separation parts the two without letting either relax.", "free_sheet": {"structure": "1T", "lattice_A": [3.523, 3.523], "ionisation_energy_eV": 6.964, "electron_affinity_eV": 4.313}, "values": {"electron_barrier_eV": null, "hole_barrier_eV": null, "work_function_of_slab_underside_eV": 3.56, "vacuum_level_change_on_adding_sheet_eV": 1.439, "rigid_work_of_separation_J_per_m2": 0.637, "spacing_between_outer_planes_A": 2.661}, "cells": [{"contact_thickness": "4 planes", "contact_strains": [0.0044, 0.0044], "area_A2": 10.75, "weight": 0.5, "values": {"electron_barrier_eV": null, "hole_barrier_eV": null, "work_function_of_slab_underside_eV": 3.518, "vacuum_level_change_on_adding_sheet_eV": 1.512, "rigid_work_of_separation_J_per_m2": 0.629, "spacing_between_outer_planes_A": 2.689}, "largest_force_eV_per_A": 0.022, "structure_from_learned_potential": {"cell_A": [[3.523, 0.0, 0.0], [-1.762, 3.051, 0.0], [0.0, 0.0, 27.613]], "symbols": ["Pt", "S", "S", "Tl", "Tl", "Tl", "Tl"], "positions_A": [[1.733, 1.069, 19.356], [1.733, 3.105, 20.613], [3.494, 2.088, 18.105], [-0.02, 0.016, 15.388], [0.0, 2.034, 12.499], [0.0, 0.0, 9.787], [0.0, 2.034, 7.0]]}, "structure_after_dft": {"cell_A": [[3.523, 0.0, 0.0], [-1.762, 3.051, 0.0], [0.0, 0.0, 27.613]], "symbols": ["Pt", "S", "S", "Tl", "Tl", "Tl", "Tl"], "positions_A": [[1.74, 1.064, 19.236], [1.74, 3.098, 20.488], [3.502, 2.081, 17.972], [-0.01, 0.022, 15.284], [0.0, 2.034, 12.565], [0.0, 0.0, 9.963], [0.0, 2.034, 7.247]]}}, {"contact_thickness": "5 planes", "contact_strains": [0.0044, 0.0044], "area_A2": 10.75, "weight": 0.5, "values": {"electron_barrier_eV": null, "hole_barrier_eV": null, "work_function_of_slab_underside_eV": 3.603, "vacuum_level_change_on_adding_sheet_eV": 1.365, "rigid_work_of_separation_J_per_m2": 0.645, "spacing_between_outer_planes_A": 2.633}, "largest_force_eV_per_A": 0.016, "structure_from_learned_potential": {"cell_A": [[3.523, 0.0, 0.0], [-1.762, 3.051, 0.0], [0.0, 0.0, 30.416]], "symbols": ["Pt", "S", "S", "Tl", "Tl", "Tl", "Tl", "Tl"], "positions_A": [[0.648, 1.598, 22.158], [0.646, 3.633, 23.416], [2.407, 2.616, 20.906], [-1.057, 0.592, 18.196], [0.0, 2.034, 15.264], [0.0, 0.0, 12.513], [0.0, 2.034, 9.79], [0.0, 0.0, 7.0]]}, "structure_after_dft": {"cell_A": [[3.523, 0.0, 0.0], [-1.762, 3.051, 0.0], [0.0, 0.0, 30.416]], "symbols": ["Pt", "S", "S", "Tl", "Tl", "Tl", "Tl", "Tl"], "positions_A": [[1.717, 1.047, 21.978], [1.717, 3.08, 23.228], [3.48, 2.065, 20.704], [0.005, -0.004, 18.071], [0.0, 2.034, 15.322], [0.0, 0.0, 12.648], [0.0, 2.034, 9.996], [0.0, 0.0, 7.291]]}}], "notes_on_the_results": {"why_null": "Values of electron_barrier_eV and hole_barrier_eV that aren't known to be sound are left out."}, "run_times": ["starting structure from the learned potential PET-MAD, 2 runs (7 to 8 atoms): 15 to 19 s each on 16 vCPUs (AMD EPYC, Intel Xeon).", "r²SCAN+rVV10 relaxation in our DFT code, 2 runs (7 to 8 atoms): 18 to 83 s each on 16 vCPUs (AMD EPYC).", "r²SCAN+rVV10 single point in our DFT code, 2 runs (7 to 8 atoms): 19 to 26 s each on 16 vCPUs (AMD EPYC, Intel Xeon).", "r²SCAN+rVV10 single points on the whole and its two parts in our DFT code, 2 runs (7 to 8 atoms): 15 to 16 s each on 16 vCPUs (AMD EPYC).", "single point in r²SCAN+rVV10, in our DFT code, 2 runs (4 to 5 atoms): 11 s each on 8 vCPUs (AMD EPYC)."]}